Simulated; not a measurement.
{"formula": "La3Si6N11", "space_group": "P4bm", "property": "surface energy and band edges", "of": {"face": "(1 1 0)", "terminations": ["2 N, with 2 Si at 0.14 Å beneath it as cut", "La2Si2N4, with 2 N at 1.39 Å beneath it as cut"]}, "method": {"name": "r²SCAN on a slab", "program": "dft"}, "notes": ["The cut breaks 10.0 La–N (2.53 to 2.87 Å) and 7.1 Si–N (1.69 to 1.78 Å) bonds per nm², for the two new faces together.", "The slab's two sides differ, so its energy and stress are their means, and any pair of numbers is in the order of the terminations.", "The slab is bare and stoichiometric. A learned potential (PET-OMat) chose its cut.", "The remaining notes are on the crystal's structure and ground state.", "The gap in r²SCAN is typically 20 to 30% too narrow, by our tests."], "caution": "Some of these results are doubtful; see the notes after them.", "values": {"mean_surface_energy_J_per_m2": null, "ionisation_energy_eV": null, "electron_affinity_eV": null}, "structure": {"cell": {"a": 10.197, "c": 4.85}, "sites": [["La", "2a", 0, 0, 0], ["La", "4c", 0.181, 0.681, 0.0132], ["Si", "4c", 0.3833, 0.8833, 0.0442], ["Si", "8d", 0.0783, 0.2094, 0.5344], ["N", "2b", 0.5, 0, 0.0696], ["N", "4c", 0.3463, 0.8463, 0.6981], ["N", "8d", 0.0744, 0.233, 0.1817], ["N", "8d", 0.0799, 0.822, 0.6406]], "relaxed_in": "r²SCAN", "starting_structure": "a measured one from the Crystallography Open Database", "slab": {"atoms": 120, "thickness_A": 21.6, "surface_cell": {"a": 4.85, "b": 14.42, "gamma": 90.0}}}, "ground_state": {"method": "r²SCAN", "program": "dft", "energy_above_hull_meV_per_atom": 0, "magnetic_order": "none"}, "notes_on_the_results": {"notes": ["As cut, the slab has an electric field inside, from a polar cut or from charge that passes between its sides, and it wasn't relaxed. Another termination of this face needn't have one. Such a field tilts a slab's levels, and makes its energy depend on its thickness. So its figures are unreliable, and none is given as a value."], "on_the_method": {"known_error": "None applies, since it gives no value."}}, "run_times": {"this_property": ["The learned potential PET-OMat, first guess at the structure, which DFT may not use (40 atoms): 8 s on 4 vCPUs (Intel Xeon).", "The learned potential PET-OMat, screening and relaxations of candidate slabs, 4 runs: from 1.7 min (at most 128 atoms, 1 face) to 7.1 min (at most 128 atoms, 7 faces) on 16 vCPUs, summing to 17 min.", "r²SCAN single point, 19 runs: from 14 s (80 atoms, 3 k-points, cell with vacuum) to 8.9 min (200 atoms, 25 k-points, cell with vacuum) on 16 vCPUs, summing to 34 min.", "r²SCAN single point, 3 runs (40 atoms): from 31 s (30 k-points) to 36 s (24 k-points) on 4 vCPUs (Intel Xeon), summing to 1.7 min.", "r²SCAN relaxation in a fixed cell, 8 runs (cell with vacuum): from 44 s (80 atoms, 8 k-points, 6 steps) to 4.7 min (200 atoms, 4 k-points, 6 steps) on 16 vCPUs (Intel Xeon), summing to 16 min.", "r²SCAN single point with band energies, 4 runs (cell with vacuum): from 3.8 min (120 atoms, 10 k-points, bands at 22 k-points) to 9.1 min (200 atoms, 4 k-points, bands at 10 k-points) on 16 vCPUs, summing to 21 min.", "r²SCAN single point with band energies (40 atoms, 12 k-points, bands at 1 k-point): 18 s on 4 vCPUs (Intel Xeon).", "HSE06 single point with band energies (40 atoms, 12 k-points, bands at 2 k-points): 43 s on 16 vCPUs (AMD EPYC).", "HSE06 single point, 4 runs (cell with vacuum): from 2.0 min (80 atoms, 3 k-points) to 14 min (120 atoms, 4 k-points) on 16 vCPUs, summing to 23 min.", "Together these used 30 vCPU-hours.", "These runs were for 5 cuts of its faces together."]}}